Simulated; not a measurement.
{"formula": "MnTeSe4", "space_group": "C2/m", "property": "Bader charges", "method": {"name": "r²SCAN+rVV10, with Bader's analysis of the density", "program": "our DFT code", "known_error": "In our tests on over 100 crystals, our DFT code's and VASP's mean charges of an element differed by 0.01 e in the median, and by about 0.3 e at most, in perchlorates, where our DFT code's match a calculation with all the electrons."}, "notes": ["Sites are numbered by element in the order of the structure's list, and are given only where an element's atoms differ by 0.05 e or more.", "A Bader charge is not an oxidation state: in a salt it's usually smaller, and in an alloy it also counts how the atoms share the space.", "Our own script averages the atoms' charges, and gives any maximum of the density on a bond between two like atoms of a non-metal or metalloid to those atoms.", "Electrons between the atoms, as in an electride, count as an atom's unless the density has a maximum there.", "The values leave out spin–orbit coupling.", "The remaining notes are on the crystal's structure and ground state.", "Without a U, r²SCAN+rVV10 can turn an insulating sulfide or selenide with moments into a metal, as r²SCAN did GaV₄S₈ in our tests, though most such metals had no gap in HSE06 either.", "r²SCAN+rVV10 can give a metal moments that are too large, or that the real one lacks, and can choose the wrong order."], "values": {"mean_charges_e": {"Mn": 1.16, "Te": 0.89, "Se": -0.51}, "charges_of_unlike_sites_e": {"Se1": -0.47, "Se2": -0.55}, "mean_basin_volumes_Å3": {"Mn": 10.8, "Te": 21.5, "Se": 28.3}}, "structure": {"cell": {"a": 13.494, "b": 3.736, "c": 6.57, "beta": 118.49}, "sites": [["Mn", "2a", 0, 0, 0], ["Te", "2d", 0, 0.5, 0.5], ["Se", "4i", 0.1319, 0, 0.8286], ["Se", "4i", 0.377, 0, 0.7373]], "relaxed_in": "r²SCAN+rVV10", "starting_structure": "a calculated one from the Alexandria database"}, "ground_state": {"method": "r²SCAN+rVV10", "program": "our DFT code", "energy_above_hull_meV_per_atom": 50, "magnetic_order": "ferromagnetic"}, "run_times": {"this_property": ["Our DFT code, r²SCAN+rVV10 single point with Bader charges (6 atoms, 768 k-points, spin-polarised): 55 s on 16 vCPUs (AMD EPYC)."]}}